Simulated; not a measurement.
{"series": "Wet etching by H₃PO₄, with 3 further water molecules: Si–NHSiH₃, with NH₂ or F on the centre", "what_changes": "the number of F groups on the centre", "about": "These values are gathered from the members' own records, and the series may have further members that aren't given here. A pair of members is compared in the methods that have both. The methods disagree on it if two put it in opposite orders, each by more than any stated margin, and it's otherwise too close to tell if one is within that margin. Signs are counted likewise. A percentage is null where the mean size is within the margin. Agreement between methods doesn't show that they're right.", "quantities": [{"quantity": "the free-energy barrier at 25 °C, in kJ/mol, as the largest rise from the separate reactants, their complex or an intermediate", "methods_and_checks": ["Each cluster is a free molecule, whose name gives the bond that breaks after a dash, or as atoms 1 and 2 of its SMILES, and one step's rate isn't a film's etch rate. The functionals' values are def2-TZVPD single points by PySCF 2.15.1, in SMD water unless another continuum is named, on B3LYP-D4's structures, which a learned potential proposed, and with B3LYP-D4's vibrations. Any CCSD(T) is Psi4 1.11's DLPNO, with MP2's correction to the basis limit and ωB97M-V's solvation. The separate reactants are the cluster alone, and the etchant with its waters, each at 1 mol/L but for water, which is pure. Every method's barrier is along the path whose top is the lowest found by ωB97M-V, though it may start from a minimum beside that path, and every method's highest free energy is on that same path, which needn't be the lowest by the other methods. These calculations missed their check against measurements. ωB97M-V's barriers are 13 kJ/mol (17%) off on average for molecules in water, and order 49 of 53 clearly different pairs rightly, but its differences are about as far off as the measured ones are large. Against films' etch rates it's 27 kJ/mol (30%) off for Si, Ge and their compounds, and 44 (54%) too low for metals' oxides. It orders only 24 of 35 clear pairs of films rightly, and wrongly makes nitride faster than silica in dilute HF, and Ge slower than Si in H₂O₂."]}, {"quantity": "the path's highest free energy above the separate reactants at 25 °C, in kJ/mol", "methods_and_checks": ["Each cluster is a free molecule, whose name gives the bond that breaks after a dash, or as atoms 1 and 2 of its SMILES, and one step's rate isn't a film's etch rate. The functionals' values are def2-TZVPD single points by PySCF 2.15.1, in SMD water unless another continuum is named, on B3LYP-D4's structures, which a learned potential proposed, and with B3LYP-D4's vibrations. Any CCSD(T) is Psi4 1.11's DLPNO, with MP2's correction to the basis limit and ωB97M-V's solvation. The separate reactants are the cluster alone, and the etchant with its waters, each at 1 mol/L but for water, which is pure. Every method's barrier is along the path whose top is the lowest found by ωB97M-V, though it may start from a minimum beside that path, and every method's highest free energy is on that same path, which needn't be the lowest by the other methods. These calculations missed their check against measurements. ωB97M-V's barriers are 13 kJ/mol (17%) off on average for molecules in water, and order 49 of 53 clearly different pairs rightly, but its differences are about as far off as the measured ones are large. Against films' etch rates it's 27 kJ/mol (30%) off for Si, Ge and their compounds, and 44 (54%) too low for metals' oxides. It orders only 24 of 35 clear pairs of films rightly, and wrongly makes nitride faster than silica in dilute HF, and Ge slower than Si in H₂O₂."], "members": [{"member": "Si(NH₂)₃–NHSiH₃", "ωB97M-V": 7.8, "PBE0-D3(BJ)": 4.6, "r²SCAN-D4": 4.5, "LC-ωPBE-D3(BJ)": 4.6, "CCSD(T)": 16.0, "ωB97M-V in C-PCM": 18.1}, {"member": "Si(NH₂)₂F–NHSiH₃", "ωB97M-V": 10.2, "PBE0-D3(BJ)": 7.3, "r²SCAN-D4": 5.3, "LC-ωPBE-D3(BJ)": 6.5, "CCSD(T)": 16.4, "ωB97M-V in C-PCM": 16.2}, {"member": "Si(NH₂)F₂–NHSiH₃", "ωB97M-V": 35.8, "PBE0-D3(BJ)": 27.7, "r²SCAN-D4": 23.9, "LC-ωPBE-D3(BJ)": 34.1, "ωB97M-V in C-PCM": 36.6}, {"member": "SiF₃–NHSiH₃", "ωB97M-V": 29.7, "PBE0-D3(BJ)": 31.4, "r²SCAN-D4": 25.7, "LC-ωPBE-D3(BJ)": 32.9, "CCSD(T)": 39.4, "ωB97M-V in C-PCM": 34.5}], "agreement": {"margin": 4.0, "all methods": {"on_each_member's_sign": {"agree": 4, "disagree": 0}, "on_each_pair's_order": {"agree": 4, "disagree": 0, "too_close_to_tell": 2}}, "PBE0-D3(BJ) against ωB97M-V": {"on_each_member's_sign": {"agree": 4, "disagree": 0}, "on_each_pair's_order": {"agree": 4, "disagree": 0, "too_close_to_tell": 2}, "mean_difference": -3.12, "mean_absolute_difference_as_percent_of_the_mean_size": 19.0, "mean_absolute_difference_in_changes_between_members_as_percent_of_their_mean_size": 28.7}, "r²SCAN-D4 against ωB97M-V": {"on_each_member's_sign": {"agree": 4, "disagree": 0}, "on_each_pair's_order": {"agree": 4, "disagree": 0, "too_close_to_tell": 2}, "mean_difference": -6.02, "mean_absolute_difference_as_percent_of_the_mean_size": 28.9, "mean_absolute_difference_in_changes_between_members_as_percent_of_their_mean_size": 25.8}, "LC-ωPBE-D3(BJ) against ωB97M-V": {"on_each_member's_sign": {"agree": 4, "disagree": 0}, "on_each_pair's_order": {"agree": 4, "disagree": 0, "too_close_to_tell": 2}, "mean_difference": -1.35, "mean_absolute_difference_as_percent_of_the_mean_size": 14.1, "mean_absolute_difference_in_changes_between_members_as_percent_of_their_mean_size": 21.4}, "ωB97M-V in C-PCM against ωB97M-V": {"on_each_member's_sign": {"agree": 4, "disagree": 0}, "on_each_pair's_order": {"agree": 4, "disagree": 0, "too_close_to_tell": 2}, "mean_difference": 5.48, "mean_absolute_difference_as_percent_of_the_mean_size": 26.2, "mean_absolute_difference_in_changes_between_members_as_percent_of_their_mean_size": 28.7}, "CCSD(T) against ωB97M-V": {"on_each_member's_sign": {"agree": 3, "disagree": 0}, "on_each_pair's_order": {"agree": 2, "disagree": 0, "too_close_to_tell": 1}, "mean_difference": 8.03, "mean_absolute_difference_as_percent_of_the_mean_size": 50.5, "mean_absolute_difference_in_changes_between_members_as_percent_of_their_mean_size": 16.0}}}, {"quantity": "the free energy of the whole reaction with the neutral reagent, between separate molecules with no explicit water at 25 °C, in kJ/mol", "methods_and_checks": ["Each cluster is a free molecule, whose name gives the bond that breaks after a dash, or as atoms 1 and 2 of its SMILES, and one step's rate isn't a film's etch rate. The functionals' values are def2-TZVPD single points by PySCF 2.15.1, in SMD water unless another continuum is named, on B3LYP-D4's structures, which a learned potential proposed, and with B3LYP-D4's vibrations. Any CCSD(T) is Psi4 1.11's DLPNO, with MP2's correction to the basis limit and ωB97M-V's solvation. The separate reactants are the cluster alone, and the etchant with its waters, each at 1 mol/L but for water, which is pure.", "Against eight measured equilibria, ωB97M-V's net reactions are 28 kJ/mol (109%) too favourable for the four in which HF replaces a borate's OH, and 6 (47%) off on average for the rest."], "members": [{"member": "Si(NH₂)₃–NHSiH₃", "note": "The form of N[Si](N)(N)OP(=O)(O)O that is used has NH₃(Si) and O(P) in place of the named form's NH₂(Si) and OH(P), since none was found that is clearly lower by ωB97M-V.", "ωB97M-V": -74.6, "PBE0-D3(BJ)": -76.4, "r²SCAN-D4": -79.8, "LC-ωPBE-D3(BJ)": -78.6, "CCSD(T)": -73.0, "ωB97M-V in C-PCM": -64.8}, {"member": "Si(NH₂)₂F–NHSiH₃", "note": "The form of N[Si](N)(F)OP(=O)(O)O that is used has NH₃(Si) and O(P) in place of the named form's NH₂(Si) and OH(P), since none was found that is clearly lower by ωB97M-V.", "ωB97M-V": -40.1, "PBE0-D3(BJ)": -42.3, "r²SCAN-D4": -47.0, "LC-ωPBE-D3(BJ)": -41.7, "CCSD(T)": -40.8, "ωB97M-V in C-PCM": -34.5}, {"member": "Si(NH₂)F₂–NHSiH₃", "ωB97M-V": -19.2, "PBE0-D3(BJ)": -17.1, "r²SCAN-D4": -21.5, "LC-ωPBE-D3(BJ)": -17.1, "CCSD(T)": -20.6, "ωB97M-V in C-PCM": -22.7}, {"member": "SiF₃–NHSiH₃", "ωB97M-V": -6.0, "PBE0-D3(BJ)": -4.5, "r²SCAN-D4": -9.4, "LC-ωPBE-D3(BJ)": -3.5, "CCSD(T)": -8.1, "ωB97M-V in C-PCM": -10.7}], "agreement": {"margin": 4.0, "all methods": {"on_each_member's_sign": {"agree": 3, "disagree": 0, "too_close_to_tell": 1}, "on_each_pair's_order": {"agree": 6, "disagree": 0}}, "PBE0-D3(BJ) against ωB97M-V": {"on_each_member's_sign": {"agree": 4, "disagree": 0}, "on_each_pair's_order": {"agree": 6, "disagree": 0}, "mean_difference": -0.1, "mean_absolute_difference_as_percent_of_the_mean_size": 5.4, "mean_absolute_difference_in_changes_between_members_as_percent_of_their_mean_size": 7.1}, "r²SCAN-D4 against ωB97M-V": {"on_each_member's_sign": {"agree": 4, "disagree": 0}, "on_each_pair's_order": {"agree": 6, "disagree": 0}, "mean_difference": -4.45, "mean_absolute_difference_as_percent_of_the_mean_size": 12.7, "mean_absolute_difference_in_changes_between_members_as_percent_of_their_mean_size": 6.9}, "LC-ωPBE-D3(BJ) against ωB97M-V": {"on_each_member's_sign": {"agree": 3, "disagree": 0, "too_close_to_tell": 1}, "on_each_pair's_order": {"agree": 6, "disagree": 0}, "mean_difference": -0.25, "mean_absolute_difference_as_percent_of_the_mean_size": 7.3, "mean_absolute_difference_in_changes_between_members_as_percent_of_their_mean_size": 10.2}, "CCSD(T) against ωB97M-V": {"on_each_member's_sign": {"agree": 4, "disagree": 0}, "on_each_pair's_order": {"agree": 6, "disagree": 0}, "mean_difference": -0.65, "mean_absolute_difference_as_percent_of_the_mean_size": 4.1, "mean_absolute_difference_in_changes_between_members_as_percent_of_their_mean_size": 5.2}, "ωB97M-V in C-PCM against ωB97M-V": {"on_each_member's_sign": {"agree": 4, "disagree": 0}, "on_each_pair's_order": {"agree": 6, "disagree": 0}, "mean_difference": 1.8, "mean_absolute_difference_as_percent_of_the_mean_size": 16.9, "mean_absolute_difference_in_changes_between_members_as_percent_of_their_mean_size": 23.2}}}]}